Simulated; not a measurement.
{"formula": "InB3O6", "space_group": "Ibam", "property": "effective masses", "method": {"name": "r²SCAN without spin–orbit coupling or phonons, as the bare bands' conductivity masses, averaged over each edge's carriers at 300 K", "program": "The DFT code and BoltzTraP2 26.3.1", "known_error": "In our tests against HSE06 with spin–orbit coupling, r²SCAN's mean masses were 8% off for the electrons of 12 semiconductors and 13% off for the holes of nine, which were mostly too light."}, "notes": ["A carrier's mass is the harmonic mean over directions.", "The distance to the next band is the least at one k-point, among the states within 0.1 eV of the edge.", "Coordinates of k are in the reciprocal axes of the conventional cell.", "The remaining notes are on the crystal's structure and ground state.", "The gap in r²SCAN is typically 20 to 30% too narrow, by our tests."], "values": {"electron_mass_mₑ": 0.6, "electron_masses_by_direction_mₑ": {"along c": 0.38, "along b": 0.66, "along a": 1.1}, "electron_density_of_states_mass_mₑ": 0.64, "effective_density_of_conduction_states_at_300_K_per_cm3": 1.3e+19, "conduction_bottom_at": "Γ", "distance_to_the_next_conduction_band_eV": 1.98, "hole_mass_mₑ": 1.9, "hole_masses_by_direction_mₑ": {"along c": 1.2, "along b": 1.6, "along a": 8.6}, "hole_density_of_states_mass_mₑ": 2.4, "effective_density_of_valence_states_at_300_K_per_cm3": 9.3e+19, "valence_top_at": "zone-boundary point k = (0, 1, 0)", "distance_to_the_next_valence_band_eV": 0.2}, "structure": {"cell": {"a": 5.938, "b": 8.257, "c": 7.543}, "sites": [["In", "4a", 0, 0, 0.25], ["B", "4b", 0.5, 0, 0.25], ["B", "8j", 0.1275, 0.3094, 0], ["O", "8j", 0.0741, 0.1517, 0], ["O", "16k", 0.158, 0.396, 0.1551]], "relaxed_in": "r²SCAN", "starting_structure": "a calculated one from the Alexandria database"}, "ground_state": {"method": "r²SCAN", "program": "dft", "energy_above_hull_meV_per_atom": 91, "magnetic_order": "none"}, "run_times": {"this_property": ["r²SCAN single point with band energies (20 atoms, 45 k-points, bands at 54 k-points): 11 s on 4 vCPUs (Intel Xeon).", "r²SCAN single point with band energies, 4 runs (20 atoms, 45 k-points): from 8 s (bands at 238 k-points) to 17 s (bands at 320 k-points) on 16 vCPUs, summing to 53 s.", "BoltzTraP2, band interpolation and Boltzmann transport (20 atoms, 3 bands, 418 irreducible k-points): 4 s on 4 vCPUs (Intel Xeon).", "Together these used 15 vCPU-minutes."]}}